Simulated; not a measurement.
{"formula": "Sr2InGaSe5", "space_group": "Cmc2_1", "property": "orbital make-up of the electronic states", "method": {"name": "r²SCAN+rVV10, with Löwdin's projections of the states", "program": "our DFT code", "known_error": "In our tests on 61 crystals, our DFT code and VASP agreed within 0.05 eV on a centre and 1 point on a share nine times in ten, but another choice of orbitals often changes a share by 10 to 60% of itself, and typically moves a centre by 0.1 eV, or by 0.3 for an early metal's d and 0.7 for a metal's p."}, "notes": ["Our DFT code projects the states on free atoms' orbitals, made orthogonal by Löwdin's method, and our own script averages over energy, so counts and shares are approximate.", "A shell's centre is the mean energy of the middle 80% of its filled states, over all its element's atoms, and its marks are the means around their 10% and 90% points. Its count includes its share of the bonds, so a formally empty shell has one too.", "Energies are from the valence-band top, and states are counted down to −17 eV. A shell may have gaps between its marks, so its centre is a mean and needn't be a level. Weight in a distant band can pull a mark far out, and the centre too.", "The shares of the highest filled and the lowest empty state are means over any states that are degenerate with them. Those within 0.3 eV can differ, since a flatter band nearby can outweigh that state.", "The rest of the states lies in shells that aren't named, such as most elements' outer s, or in no orbital, as between the atoms. Most metals' empty p shells aren't projected on, so their neighbours' counts and shares take in part of that weight.", "The empty d shell of Sr is projected on for the shares, and not for the counts.", "The d shell of Sr is wide enough to take in part of the neighbours' states, so its weight in the filled states can be too high.", "These states are calculated without spin–orbit coupling, which would split In 5p and Se 4p.", "The remaining notes are on the crystal's structure and ground state.", "The gap in r²SCAN+rVV10 is typically 20 to 30% too narrow, by our tests."], "values": {"filled_shells": {"In 5s": {"electrons_per_atom": 1.0, "centre_eV": -5.55, "lower_mark_eV": -11.5, "upper_mark_eV": -3.7}, "In 5p": {"electrons_per_atom": 1.6, "centre_eV": null, "lower_mark_eV": null, "upper_mark_eV": -1.4}, "Ga 4s": {"electrons_per_atom": 1.0, "centre_eV": -6.87, "lower_mark_eV": -12.9, "upper_mark_eV": -4.3}, "Ga 4p": {"electrons_per_atom": 1.8, "centre_eV": null, "lower_mark_eV": null, "upper_mark_eV": -1.5}, "Se 4p": {"electrons_per_atom": 4.9, "centre_eV": -1.76, "lower_mark_eV": -4.3, "upper_mark_eV": -0.5}}, "shares_within_0.3_eV_of_the_valence_band_top_percent": {"Se 4p": 92, "Sr 4d": 4, "Ga 4p": 1, "In 5p": 1, "the rest": 2}, "shares_within_0.3_eV_of_the_conduction_band_bottom_percent": {"Se 4p": 27, "Ga 4s": 22, "In 5s": 20, "Ga 4p": 9, "Sr 4d": 8, "In 5p": 3, "the rest": 12}, "shares_of_the_highest_filled_state_percent": {"Se 4p": 92, "Sr 4d": 2, "Ga 4p": 2, "In 5p": 1, "the rest": 3}, "shares_of_the_lowest_empty_state_percent": {"Ga 4s": 30, "Se 4p": 27, "In 5s": 13, "Ga 4p": 9, "Sr 4d": 6, "In 5p": 3, "the rest": 12}}, "structure": {"cell": {"a": 4.013, "b": 18.868, "c": 12.443}, "sites": [["Sr", "4a", 0, 0.1136, 0], ["Sr", "4a", 0, 0.1208, 0.3735], ["In", "4a", 0, 0.2213, 0.6537], ["Ga", "4a", 0, 0.4385, 0.2368], ["Se", "4a", 0, 0.0453, 0.627], ["Se", "4a", 0, 0.2835, 0.0059], ["Se", "4a", 0, 0.3155, 0.3011], ["Se", "4a", 0, 0.3581, 0.6839], ["Se", "4a", 0, 0.4974, 0.404]], "relaxed_in": "r²SCAN+rVV10", "starting_structure": "a calculated one from the Alexandria database"}, "ground_state": {"method": "r²SCAN+rVV10", "program": "our DFT code", "energy_above_hull_meV_per_atom": 19, "magnetic_order": "none"}, "notes_on_the_results": {"notes": ["Part of In 5p lies far down, among the s bands, which pull its lower mark down to −12.5 eV, and can pull its centre too, which comes out at −5.31 eV, so neither is given as a value.", "Part of Ga 4p lies far down, among the s bands, which pull its lower mark down to −12.4 eV, and can pull its centre too, which comes out at −5.45 eV, so neither is given as a value."]}, "run_times": {"this_property": ["Our DFT code, r²SCAN+rVV10 single point with density of states, 2 runs (18 atoms, 147 k-points, 980-point k-mesh for the density of states): 2.9 to 3.5 min each on 16 vCPUs (AMD EPYC).", "Of these, the runs added for the analysis of the shells (methods run: r²SCAN+rVV10) used 57 vCPU-minutes.", "Of these, the runs added for the analysis of the band edges (methods run: r²SCAN+rVV10) used 47 vCPU-minutes.", "A calculation may also rest on runs that weren't added for it."]}}